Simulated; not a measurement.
{"formula": "ZnSbF6", "space_group": "R-3", "property": "Mössbauer parameters", "of": {"nucleus": "121Sb"}, "method": {"name": "r²SCAN", "program": "dft", "known_error": "In our tests its isomer shifts missed 16 measured ones by 0.5 mm/s on average, and its quadrupole couplings missed 83 measured ones of various elements, three of them Sb's, by 10% in the median."}, "notes": ["The parameters are for atoms at rest. Velocities are for the γ ray of 37.13 keV. The coupling is eQVzz, for the ground level's tabulated quadrupole moment Q of −543 mb (Stone, IAEA, INDC(NDS)-0833, 2021).", "The isomer shift is against InSb, from the density at the nucleus by a straight line that is fitted to the measured shifts of 16 sites. In our tests that line put InSb itself at +0.47 mm/s, and not at zero. How well it ranks similar crystals hasn't been tested.", "Spin–orbit coupling is left out, which can move the gradients at and beside Sb. In our tests it moved some heavy elements' by next to nothing, and Bi's in Bi₂Se₃ by over half."], "caution": "The crystal's structure or ground state is in some doubt; see the notes after the results.", "values": {"sites": {"Sb": {"isomer_shift_mm_per_s": -2.67, "quadrupole_coupling_mm_per_s": 0.38, "Vzz_1e21_V_per_m2": -0.86, "asymmetry": 0, "Vzz_axis": "along c"}}}, "structure": {"cell": {"a": 5.318, "c": 14.139}, "sites": [["Zn", "3a", 0, 0, 0], ["Sb", "3b", 0, 0, 0.5], ["F", "18f", -0.0017, 0.3857, 0.2503]], "relaxed_in": "r²SCAN", "starting_structure": "a calculated one from the Alexandria database"}, "ground_state": {"method": "r²SCAN", "program": "dft", "energy_above_hull_meV_per_atom": 126, "magnetic_order": "none"}, "notes_on_the_results": {"notes": ["By Löwdin's projections, Sb's valence shell holds 1.46 s and 1.36 p electrons, of which the p orbital along the axis of Vzz holds 0.46 electrons, and the two across it 0.45 each on average. These counts move charge from anions to cations, so they compare only between sites with like neighbours, and to about 0.03 electron. In our tests an imbalance of under 0.2 electron followed the gradient poorly. In a few test crystals an s electron was worth about −19 mm/s of shift, and a p electron +1.", "The remaining notes are on the crystal's structure and ground state.", "By the formula's charges, its Sb has a partly filled s shell, so in the real crystal those ions may split into two valences and open a gap. In our tests BaBiO₃, SrBiO₃ and BiO₂ were metals with one Bi site, but had gaps in lower forms with two."]}, "run_times": {"this_property": ["r²SCAN single point with electric field gradients, 2 runs (8 atoms): 12 s (12×12×12 k-mesh) and 22 s (3,584 k-points) on 16 vCPUs (Intel Xeon).", "r²SCAN single point (8 atoms, 800 k-points): 37 s on 4 vCPUs (Intel Xeon).", "Together these used 12 vCPU-minutes."]}}